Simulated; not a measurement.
{"formula": "Ba3Al2Bi4", "space_group": "C2/c", "property": "band gap under pressure", "method": {"name": "r²SCAN+rVV10, from cells of slightly less and more volume with the shape and atoms relaxed, at 0 K", "program": "dft", "known_error": "In our tests of r²SCAN on nine mostly stiff crystals without moments, the gap's dE/d ln V was on average 1.0 eV from the measured one and its dE/dP 7 meV per GPa, though a soft crystal's error per GPa can be many times that."}, "notes": ["The remaining notes are on the crystal's structure and ground state.", "The ground state's two gaps alone don't show whether spin–orbit coupling has inverted the bands.", "Without spin–orbit coupling, the gap in r²SCAN+rVV10 of a compound of Pb, Bi or Po can be far wider than the real one, as it is in PbTe and Bi₂Te₃.", "With spin–orbit coupling a gap in r²SCAN+rVV10 is usually too narrow, unless the bands are inverted, so it needn't be nearer the real one than the gap without."], "caution": "Some of these results are doubtful; see the notes after them.", "structure": {"cell": {"a": 14.538, "b": 11.579, "c": 8.141, "beta": 97}, "sites": [["Ba", "4e", 0, 0.0994, 0.25], ["Ba", "8f", 0.1409, 0.3806, 0.6154], ["Al", "8f", 0.2034, 0.1244, 0.94], ["Bi", "8f", 0.1073, 0.3168, 0.0324], ["Bi", "8f", 0.165, 0.0784, 0.6015]], "relaxed_in": "r²SCAN+rVV10", "starting_structure": "a calculated one from the Alexandria database"}, "values": {"gap_slope_with_pressure_meV_per_GPa": -15.4, "gap_slope_with_log_volume_eV": 0.46, "least_direct_gap_slope_with_log_volume_eV": null, "hydrostatic_bulk_modulus_GPa": 29.8}, "ground_state": {"method": "r²SCAN+rVV10", "program": "dft", "energy_above_hull_meV_per_atom": 30, "band_gap_eV": 0.64, "band_gap_with_spin_orbit_eV": 0.22, "magnetic_order": "none"}, "notes_on_the_results": {"notes": ["With 2% less and more volume (steps of 0.02 in ln V), and the shape and atoms relaxed, the pressure changes by +0.62 and −0.57 GPa, which is a bulk modulus of 29.8 GPa. Each 1% of volume changes a by 0.29%, b by 0.22% and c by 0.48%, and the angles too.", "The r²SCAN+rVV10 gap changes by −8 meV when squeezed and by +10 meV when stretched, so dE/d ln V is 0.46 eV and dE/dP is −15.4 meV per GPa.", "The least direct gap changes by −26 meV when squeezed and by +13 meV when stretched. Those make no single slope. The squeezed side alone gives a dE/d ln V of 1.28 eV and the stretched side 0.63, and neither counts as a result.", "A slope of under 1 eV in the volume is within the method's error, so even its sign is unsure.", "Spin–orbit coupling more than halves the gap in r²SCAN+rVV10, so these values, which leave it out, may be far off."]}, "run_times": {"this_property": ["r²SCAN+rVV10 relaxation in a fixed cell, 9 runs (18 atoms, 60 k-points): from 12 s (1 step) to 32 s (4 steps) on 16 vCPUs (AMD EPYC), summing to 3.0 min.", "r²SCAN+rVV10 single point with band energies, 3 runs (18 atoms, 36 k-points): from 10 s (bands at 37 k-points) to 11 s (bands at 38 k-points) on 16 vCPUs (AMD EPYC), summing to 32 s.", "Together these used 56 vCPU-minutes."]}}